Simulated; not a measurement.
{"formula": "LuMoO4Cl", "space_group": "P-1", "property": "refractive index and optical absorption", "method": {"name": "r²SCAN by independent particles, moved to HSE06's gap, without excitons, local fields, phonons or spin–orbit coupling", "program": "dft", "known_error": "In our tests on 54 crystals with direct gaps over 1.2 eV, it missed the refractive index measured below the gap by 3% on average, while Abbe numbers were about a quarter too high, and absorption near the edge was often only half the measured."}, "notes": ["r²SCAN puts lutetium's filled 4f level too high, so it may form the valence top here or mix into it, where a real crystal's doesn't.", "The onsets share the error of HSE06's gap. In our tests on 35 oxides of early transition metals to which it gave over 4 eV, HSE06's gap was always wider than the measured one, mostly an edge of absorption, by 1.0 eV on average.", "Coordinates of k are in the reciprocal axes of the conventional cell.", "The remaining notes are on the crystal's structure and ground state.", "In a wide-gap oxide of Ti, V, Nb, Ta, Mo or W, the gap in r²SCAN is typically 0 to 15% below the measured edge of absorption, by our tests."], "values": {"refractive_index_at_long_wavelengths": 1.98, "electronic_permittivity": 3.94, "refractive_index_at_589_nm": 2.03, "refractive_index_at_589_nm_by_polarisation": {"at 47° from b": 1.98, "at 25° from c": 2.05, "another way at 47° from b": 2.07}, "birefringence_at_long_wavelengths": 0.083, "birefringence_at_589_nm": 0.091, "abbe_number": 28, "onset_of_direct_absorption_at_1_per_μm_eV": 4.48, "onset_above_band_gap_eV": 0.37, "onset_of_direct_absorption_at_10_per_μm_eV": 4.95, "direct_absorption_at_589_nm_per_μm": 0, "efficiency_of_an_ideal_solar_cell_0.5_μm_thick_by_direct_absorption_percent": 0.0}, "structure": {"cell": {"a": 5.879, "b": 6.468, "c": 6.848, "alpha": 73.78, "beta": 77.56, "gamma": 70.9}, "sites": [["Lu", "2i", 0.2414, 0.2, 0.3693], ["Mo", "2i", 0.3799, 0.3554, 0.7667], ["O", "2i", 0.0941, 0.5207, 0.6954], ["O", "2i", 0.3537, 0.2483, 0.0318], ["O", "2i", 0.4206, 0.4774, 0.3011], ["O", "2i", 0.4789, 0.1325, 0.6281], ["Cl", "2i", 0.007, 0.0282, 0.7297]], "relaxed_in": "r²SCAN", "starting_structure": "a calculated one from the Materials Project"}, "ground_state": {"method": "r²SCAN", "program": "dft", "energy_above_hull_meV_per_atom": 0, "magnetic_order": "none"}, "notes_on_the_results": {"notes": ["Every transition is moved up by 0.90 eV, which makes the least direct gap 4.39 eV, as in HSE06. The band gap in HSE06 is 4.11 eV, and without phonons nothing is absorbed between the two.", "The transition across r²SCAN's least direct gap, at a point near k = (0.18, −0.27, 0.02), is weak: its Kane energy 2|p|²/m is 0.03 eV, as a mean over polarisations. The first transition at that point whose mean Kane energy is 1 eV or more lies 1.71 eV higher.", "Some polarisation reaches 1 per μm at 4.43 eV, and at 4.54 eV all of them do, a spread of 0.11 eV. The first polarisation lies at 26° from c and the last at 40° from c, 45° apart.", "Up to 11 eV, the mean ε₂, smoothed, has peaks of 4.8 at 6.0 eV, 4.5 at 7.9 eV, 5.0 at 9.5 eV and 5.4 at 10.2 eV."]}, "run_times": {"this_property": ["HSE06 single point with band energies (14 atoms, 24 k-points, bands at 7 k-points): 23 s on 16 vCPUs (AMD EPYC).", "r²SCAN single point with independent-particle optics, 2 runs (14 atoms, 80 k-points): 37 s (1 k-point for the optics, 44 empty bands) and 9.4 min (68 empty bands) on 4 vCPUs (AMD EPYC).", "Together these used 46 vCPU-minutes."]}}